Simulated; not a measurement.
{"formula": "La4Pt3Ag", "space_group": "Pmm2", "property": "relaxed structure and formation energy", "method": {"name": "r²SCAN", "program": "our DFT code", "known_error": "On alloys and other crystals with few anions or none in our tests, it missed measured formation enthalpies by 0.05 eV per atom and volumes by 1.5% on average. Its competing phases and elements may have used one too. Put on one zero, their energies agreed within 0.13 meV per atom in nine of ten, but about one magnetic run in fifty ended in another state."}, "notes": ["A learned potential took the relaxation's first steps, and DFT finished it. No distortion of lower symmetry was looked for, except any that an order of spins or orbitals brings, so the crystal may be unstable against one.", "The values with spin–orbit coupling rest on a further run, with no atom moved. All the others leave it out. In our tests on six compounds, our DFT code and VASP differed by 0.01 eV per atom on average in the coupling's effect on the formation energy.", "The hull is built from a list of measured and predicted phases of these elements, in the same method. Most of those were relaxed by a learned potential and then loosely by DFT, which in a few left the potential's cell as it was.", "In our tests the cohesive energies of 22 transition metals missed by 0.4 eV per atom on average, and a compound carries its elements' errors in proportion.", "The states at the Fermi level are averaged over about 0.1 eV.", "A label such as La1 counts that element's sites, in the structure's order.", "The formation energy is relative to double hcp La, fcc Pt and fcc Ag.", "Our list of phases has no other structure of this formula, so none was compared."], "values": {"formation_energy_eV_per_atom": -1.016, "energy_above_hull_meV_per_atom": 16, "cohesive_energy_eV_per_atom": 5.47, "band_gap_eV": 0.0, "states_at_fermi_level_per_eV_per_atom": 0.79, "unenhanced_sommerfeld_coefficient_mJ_per_K2_per_mol_of_atoms": 1.87, "density_g_per_cm3": 9.94, "volume_Å3_per_atom": 26.08, "magnetic_order": "none", "formation_energy_with_spin_orbit_eV_per_atom": -0.991, "band_gap_with_spin_orbit_eV": 0.0, "states_at_fermi_level_with_spin_orbit_per_eV_per_atom": 0.77, "dimensions_of_bonding": 3, "is_polar": true, "nearest_neighbours_Å": {"La–Pt": 2.93, "Pt–Ag": 2.98}, "neighbours": {"La1": "3 Pt (1 at 3.01 and 2 at 3.20 Å), 4 Ag at 3.14 Å and 8 La (2 at 3.91, 2 at 4.01 and 4 at 4.07 Å)", "La2": "5 Pt (1 at 2.93 and 4 at 3.14 Å), 2 Ag at 3.21 Å and 8 La (2 at 3.91, 4 at 3.93 and 2 at 4.01 Å)", "La3": "7 Pt (1 at 3.09, 4 at 3.12 and 2 at 3.25 Å) and 8 La (2 at 3.72, 4 at 3.93 and 2 at 4.01 Å)", "La4": "6 Pt (4 at 3.10 and 2 at 3.14 Å), 1 Ag at 3.29 Å and 8 La (2 at 3.72, 2 at 4.01 and 4 at 4.07 Å)", "Pt1": "7 La (1 at 3.01, 4 at 3.10 and 2 at 3.25 Å) and 2 Pt at 3.11 Å", "Pt2": "7 La (1 at 2.93, 4 at 3.12 and 2 at 3.14 Å) and 2 Pt at 3.11 Å", "Pt3": "2 Ag at 2.98 Å and 7 La (1 at 3.09, 4 at 3.14 and 2 at 3.20 Å)", "Ag": "2 Pt at 2.98 Å and 7 La (4 at 3.14, 2 at 3.21 and 1 at 3.29 Å)"}, "lowest_mixture_of_other_formulas": [{"formula": "LaPt", "space_group": "Cmcm", "share_of_atoms": 0.5, "formation_energy_eV_per_atom": -1.273, "structure_is_from": "the Materials Project"}, {"formula": "La2PtAg", "space_group": "P2_1/m", "share_of_atoms": 0.5, "formation_energy_eV_per_atom": -0.792, "structure_is_by_analogy": true}], "energy_above_that_mixture_meV_per_atom": 16}, "structure": {"cell": {"a": 4.013, "b": 4.664, "c": 11.149}, "sites": [["La", "1a", 0, 0, 0], ["La", "1b", 0, 0.5, 0.2816], ["La", "1c", 0.5, 0, 0.5008], ["La", "1d", 0.5, 0.5, 0.7612], ["Pt", "1a", 0, 0, 0.7297], ["Pt", "1b", 0, 0.5, 0.5449], ["Pt", "1c", 0.5, 0, 0.2233], ["Ag", "1d", 0.5, 0.5, 0.0564]], "relaxed_in": "r²SCAN", "before_relaxation": {"source": "a calculated one from the Alexandria database", "space_group": "Pmm2", "cell": {"a": 3.998, "b": 4.697, "c": 11.173}, "sites": [["La", "1a", 0, 0, 0], ["La", "1b", 0, 0.5, 0.2821], ["La", "1c", 0.5, 0, 0.5006], ["La", "1d", 0.5, 0.5, 0.7622], ["Pt", "1a", 0, 0, 0.7306], ["Pt", "1b", 0, 0.5, 0.5451], ["Pt", "1c", 0.5, 0, 0.2246], ["Ag", "1d", 0.5, 0.5, 0.0554]]}}, "notes_on_the_results": {"notes": ["The relaxed crystal is itself among the listed phases, one from Alexandria.", "No lower state came from starting with parallel or opposed spins."]}, "run_times": {"relaxation_and_ground_state": ["The learned potential PET-MAD, first guess at the structure, which DFT may not use (8 atoms): 14 s on 4 vCPUs (AMD EPYC).", "Our DFT code, r²SCAN single point, 21 runs (8 atoms): from 19 s (180 k-points, light settings) to 61 s (180 k-points, spin-polarised, light settings) on 4 vCPUs (AMD EPYC), summing to 14 min.", "Our DFT code, r²SCAN relaxation, 2 runs (8 atoms, 6 steps): 23 s (192 k-points) and 37 s (432 k-points) on 16 vCPUs (AMD EPYC).", "Our DFT code, r²SCAN single point with band energies (8 atoms, 210 k-points, bands at 197 k-points): 24 s on 16 vCPUs (AMD EPYC).", "Our DFT code, r²SCAN single point with density of states (8 atoms, 147 k-points, 1,176-point k-mesh for the density of states): 19 s on 16 vCPUs (AMD EPYC).", "Our DFT code, r²SCAN+SOC single point with density of states (8 atoms, 147 k-points, 1,176-point k-mesh for the density of states): 72 s on 16 vCPUs (AMD EPYC).", "Together these used 1.8 vCPU-hours."]}}